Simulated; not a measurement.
{"formula": "Ti5TaC5", "space_group": "C2/m", "property": "surface energy and work function", "of": {"face": "(0 0 1)", "termination": "half a plane of Ti, with TiC at 0.97 Å beneath it as cut"}, "method": {"name": "r²SCAN on a slab", "program": "dft", "known_error": "In our r²SCAN tests, work functions were 0.2 eV too low on average and up to 0.7 (37 faces of 16 crystals), and five elements' mean surface energies within 21% of measurement; compounds' are untested."}, "notes": ["The surface stress is rough: in our test on one face of a metal, it went from 0.8 to 1.9 N/m with the mesh and the thickness.", "The cut leaves half of one plane on each side, and a face that ends in a whole plane can have very different values.", "The cut breaks 42.5 Ti–Ti (2.97 to 3.20 Å), 18.9 Ti–C (2.11 to 2.17 Å) and 4.7 Ti–Ta (3.08 Å) bonds per nm², for the two new faces together.", "The slab is bare and stoichiometric. A learned potential (PET-OMat) chose its cut and starting positions, from which r²SCAN relaxed it. A reconstruction may have been missed, and no other thickness was tried.", "The values leave out spin–orbit coupling."], "values": {"surface_energy_J_per_m2": 2.72, "work_function_eV": 3.08, "tensile_surface_stress_averaged_over_directions_N_per_m": 0.8, "outer_atoms_move_out_from_slab_middle_A": {"Ti": -0.19}}, "structure": {"cell": {"a": 9.733, "b": 4.349, "c": 6.159, "beta": 108.47}, "sites": [["Ti", "2a", 0, 0, 0], ["Ti", "4i", 0.3218, 0, 0.1693], ["Ti", "4i", 0.3289, 0, 0.6536], ["Ta", "2c", 0, 0, 0.5], ["C", "2d", 0, 0.5, 0.5], ["C", "4i", 0.1675, 0, 0.3305], ["C", "4i", 0.1679, 0, 0.8382]], "relaxed_in": "r²SCAN", "starting_structure": "a calculated one from the Alexandria database", "slab": {"atoms": 44, "thickness_A": 11.7, "surface_cell": {"a": 4.35, "b": 9.73, "gamma": 90.0}}}, "ground_state": {"method": "r²SCAN", "program": "dft", "energy_above_hull_meV_per_atom": 26, "magnetic_order": "none"}, "notes_on_the_results": {"notes": ["Another cut of this face gives 2.66 J/m², as the mean of its two sides."]}, "run_times": {"this_property": ["The learned potential PET-OMat, first guess at the structure, which DFT may not use (11 atoms): 13 s on 4 vCPUs (AMD EPYC).", "The learned potential PET-OMat, screening and relaxations of candidate slabs, 3 runs (at most 112 atoms): from 38 s (1 face) to 2.8 min (15 faces) on 16 vCPUs, summing to 4.3 min.", "r²SCAN relaxation in a fixed cell, 4 runs (cell with vacuum): from 36 s (33 atoms, 81 k-points, 5 steps) to 61 s (44 atoms, 36 k-points, 7 steps) on 16 vCPUs, summing to 3.4 min.", "r²SCAN single point, 3 runs: from 67 s (11 atoms, 1,620 k-points) to 3.0 min (11 atoms, 1,560 k-points) on 4 vCPUs, summing to 6.4 min.", "r²SCAN single point, 5 runs: from 14 s (11 atoms, 2,028 k-points) to 50 s (33 atoms, 104 k-points, cell with vacuum) on 16 vCPUs, summing to 2.9 min.", "Together these used 3.2 vCPU-hours.", "These runs were for 4 cuts of its faces together."]}}